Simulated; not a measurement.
{"material": "amorphous La₄₈Hf₄₄Zr₈ oxide", "nominal_atomic_percent": {"Hf": 15.94, "La": 17.39, "O": 63.77, "Zr": 2.9}, "how_its_cells_were_made": "The learned potential PET-MAD-S 1.6 cooled 6 melts of about 101 atoms (starting temperature 4400 to 4500 K) at 97 to 99 K/ps, with its pressure corrected to DFT's, to 45% of their starting temperature, and then to 300 K in a few ps. VASP, in r²SCAN+rVV10 without spin, then relaxed each glass's atoms and volume at 0 K. Springs kept the hot anions from pairing. So fast a quench leaves more disorder than a real glass has, and the composition may really crystallise or unmix.", "cell": "Number 2 of 6. One cell's values scatter about the glass's.", "atoms_in_the_cell": {"Hf": 16, "La": 18, "O": 65, "Zr": 3}, "structure": {"method": "A learned potential's quench, last relaxed in r²SCAN+rVV10 by our DFT code.", "cubic_cell_side_angstrom": 11.463, "positions_angstrom": {"Hf": [[0.39, 5.08, 11.05], [1.05, 4.1, 5.52], [9.79, 7.54, 8.89], [8.12, 10.51, 11.23], [5.01, 9.8, 10.74], [1.65, 11.36, 6.03], [8.06, 9.85, 6.18], [3.09, 3.16, 11.07], [4.82, 4.15, 4.21], [7.7, 3.05, 4.88], [3.1, 5.71, 8.55], [4.96, 8.74, 2.85], [6.37, 7.32, 9.24], [1.35, 0.19, 0.06], [10.28, 1.65, 6.27], [6.11, 4.21, 10.18]], "La": [[3.17, 6.38, 1.09], [1.49, 9.91, 3.08], [11.13, 7.97, 5.97], [6.88, 5.78, 1.65], [10.74, 8.29, 0.71], [2.1, 2.27, 2.8], [6.75, 6.67, 5.46], [9.38, 2.42, 10.76], [10.51, 10.82, 8.71], [10.81, 5.2, 2.78], [9.47, 0.49, 2.96], [5.01, 0.62, 4.63], [3.48, 0.8, 8.75], [6.14, 1.61, 1.45], [4.6, 9.4, 7.09], [7.04, 1.17, 8.02], [1.97, 8.76, 9.49], [3.01, 6.85, 5.0]], "O": [[4.51, 4.51, 0.13], [8.94, 0.08, 6.88], [2.06, 4.45, 7.3], [1.55, 10.85, 8.05], [7.22, 1.52, 3.5], [8.25, 4.93, 5.87], [7.74, 3.53, 9.11], [1.91, 4.11, 0.92], [10.87, 8.7, 3.31], [8.47, 0.88, 0.9], [7.11, 3.48, 0.35], [9.54, 2.26, 4.47], [0.09, 8.48, 8.33], [8.76, 7.99, 5.19], [6.88, 4.47, 3.64], [4.95, 10.64, 2.82], [2.47, 0.36, 4.19], [4.73, 8.36, 0.82], [1.7, 1.81, 9.91], [0.69, 0.47, 1.94], [2.98, 8.09, 2.92], [8.37, 10.33, 4.24], [5.34, 10.96, 8.98], [4.53, 8.34, 9.32], [6.66, 6.1, 10.84], [1.14, 1.98, 6.52], [11.01, 0.39, 10.83], [10.56, 4.06, 0.72], [2.81, 4.12, 4.49], [8.44, 2.6, 6.78], [4.64, 5.78, 2.9], [6.37, 10.91, 6.33], [10.78, 6.69, 10.44], [0.31, 3.38, 3.82], [5.8, 2.75, 5.56], [1.16, 9.62, 0.4], [6.61, 8.26, 7.28], [2.8, 7.3, 7.43], [11.16, 11.46, 5.4], [10.76, 4.11, 9.46], [9.09, 6.73, 2.15], [5.1, 5.58, 8.81], [3.01, 1.49, 0.69], [6.22, 11.05, 0.26], [10.63, 1.69, 8.35], [9.29, 9.02, 7.53], [6.93, 8.93, 10.36], [0.63, 5.98, 4.91], [4.79, 5.53, 5.72], [3.13, 10.68, 10.53], [8.1, 6.35, 8.58], [2.36, 6.6, 10.25], [4.77, 2.66, 9.73], [3.68, 0.12, 6.55], [10.83, 3.73, 6.71], [1.93, 4.27, 9.75], [9.57, 9.21, 10.31], [8.9, 9.73, 1.52], [10.37, 6.24, 7.45], [0.67, 6.37, 1.27], [4.85, 8.39, 4.93], [6.79, 7.83, 3.06], [8.36, 0.34, 9.7], [1.68, 9.35, 5.43], [4.5, 2.47, 3.06]], "Zr": [[8.76, 8.54, 3.23], [9.09, 4.59, 7.64], [0.71, 3.05, 8.44]]}}, "density": {"method": "The volume that VASP's r²SCAN+rVV10 gave after the learned potential's quench.", "known_error": "It was 4% from the measured density (root mean square) in 45 oxide glasses and dense films.", "g_per_cm3": 7.35}, "thermal_conductivity": {"method": "Calculated by the harmonic theory of Allen and Feldman, in r²SCAN+rVV10 without spin, by our plane-wave PAW DFT code. That relaxed the cell's atoms again at its volume, to 0.003 eV/Å, and found its force constants by perturbation theory, at 500 eV and Γ. They were interpolated to 4×4×4 wavevectors, with the long-ranged forces of the Born charges. A mode's diffusivity sums its couplings to the others by the heat flux, and we gave that sum's delta function a Gaussian's standard deviation of 0.94 meV, which is four spacings of the lower half of the modes. The modes have Bose–Einstein statistics, and the structure is frozen at every temperature. Anharmonicity, the long free paths of sound waves, any electrons' heat and a film's interfaces are left out.", "known_error": "It usually reads low, and it failed its check on films. For about 55 bulk oxide glasses at room temperature, it gave a median 0.8 of the measured value, and 0.65 to 1.1 for eight in ten. About a quarter of those were measured as diffusivities, which we multiplied by our own heat capacities. For 19 oxide and nitride films the median was 0.8 too, but that range was 0.5 to 1.6, and it predicted the changes between one laboratory's films no better than assuming none. In–Zn and In–Ga–Zn oxides read 0.45 to 0.75, and no oxide of Hf or Zr could be checked. Other temperatures are nearly unchecked, and the cold values can be much lower still, as Si₃N₄'s was at 100 K.", "at_300_k_w_per_m_k": 0.734, "along_x_y_and_z_at_300_k_w_per_m_k": [0.716, 0.747, 0.738], "by_temperature_w_per_m_k": {"100 K": 0.397, "150 K": 0.531, "200 K": 0.626, "250 K": 0.69, "300 K": 0.734, "400 K": 0.786, "500 K": 0.813, "600 K": 0.83}}, "dielectric_response": {"method": "Perturbation theory in r²SCAN+rVV10 by our DFT code, on a shifted 2×2×2 mesh, with the ions' part from the harmonic modes at Γ. One soft mode can dominate that part in a cell.", "known_error": "These weren't themselves checked against measurements. In 356 oxide cells both constants were a median 2% above those of a method in VASP, whose static constant erred by about 25% against measured oxides. That one was 1.6 to 1.8 times too high for five of nine films with much La or Zr, and only 0.4 to 0.6 of the four highest measured constants, those of Nb₂O₅, SrTa₂O₆, LaLuO₃ and a bismuth borate.", "electronic_dielectric_constant": 4.23, "static_dielectric_constant": 20.7, "mean_born_charges_e": {"Hf": 4.8, "La": 4.15, "O": -2.56, "Zr": 5.05}}, "run_times": ["r²SCAN+rVV10 relaxation, perturbation theory with a field and Allen–Feldman sums in our DFT code (102 atoms): 1,000 s on 16 vCPUs (AMD EPYC)."]}